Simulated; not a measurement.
{"title": "Cl• taking H from (*Si)₃CH, on 4H-SiC(000-1), with one H on each top C atom", "sort": "abstraction by a radical", "process": "chemical etching, by neutral molecules or atoms in a vacuum, with no ions, light or solvent", "equation": "(*Si)₃CH + Cl(g) → (*Si)₃C• + HCl(g)", "notation": "A star marks an atom that is bound to the rest of the solid, a dot a dangling bond, and (g) one molecule or atom in the gas.", "surface": "4H-SiC(000-1), with one H on each top C atom.", "molecules": ["Cl, chlorine atom"], "series": [{"series": "A radical takes an atom from the surface (the surface: 4H-SiC(000-1), with one H on each top C atom; the site: 1; the bond: to H; the atom's end groups: H; the atom's bonds to the solid: 3)", "what_changes": "the etchant", "here": "Cl"}, {"series": "A radical takes an atom from the surface (the etchant: Cl; the atom's end groups: H; the atom's bonds to the solid: 3; the kind of bond: an end group's)", "what_changes": "the surface and its site", "here": "4H-SiC(000-1), with one H on each top C atom; site 1; (*Si)₃CH; bond to H"}], "method": {"slab": "The slab was cut from the bulk crystal, with 4 bilayers and an H-capped back. The lowest bilayer and its H are held. For this record DFT relaxed all but the 36 held atoms of the slab's 120 (Si₄₈C₄₈H₂₄), in a periodic cell of 10.65 by 10.65 Å at 120° (0.98 nm²) that is 25 Å high.", "dft": "Plane-wave PAW DFT, with a cutoff of 510 eV (around which the plane waves fade out), the Γ point alone, Gaussian smearing of 0.01 eV and a dipole correction. Each gas is one molecule in a box, at the same cutoff. Structures were converged on r²SCAN+rVV10's own forces, to 0.03 eV/Å unless a doubt says otherwise, by our optimiser, in which a learned potential only chooses the next point. Each energy is then a single point with a search for lower electronic states, magnetic ones included. The values in HSE06-D3(BJ), rev-vdW-DF2 and RPBE are such single points on r²SCAN+rVV10's structures, and not those methods' own minima or saddles. RPBE has no dispersion term, so can put a state that dispersion binds, as it does a large adsorbed molecule, far too high.", "search": "Paths were searched with the potential PET-MAD (PET-MAD-S 1.6, learned from r²SCAN without spin), with D3(BJ) added. From 1 choice of reacting atoms it relaxed 100 poses with the bonds half made, tried to climb from 6 of them to saddles, and drove the bonds from 10 other starts, and found 11 paths, repeats included. 2 of the lowest paths were then tried in DFT. The record gives one that runs downhill from the gas if there is one, and otherwise the lowest, preferring those without side reactions. A lower path, or another reaction altogether, may exist. Any barrier between the gas and the path's start wasn't searched for in DFT. Beside those counts, a second search from 25 new starts, with another learned potential, offered DFT no further path. The lowest product was also sought by a second search, from new starts.", "clusters": "A value “on a cluster” is the slab's in HSE06-D3(BJ), plus the named method's less HSE06-D3(BJ)'s on CH10ClSi3, which is cut from each structure around the reacting atoms, with H on its 9 cut bonds. A gas is its own cluster. Those runs are the DFT code's, all-electron and scalar-relativistic, with the functionals in x2c-TZVPPall with added diffuse functions, and with no counterpoise correction. CCSD(T) is on restricted Hartree–Fock orbitals, with a frozen core and frozen natural orbitals, in x2c-TZVPPall, and MP2 adds the step to x2c-QZVPPall with diffuse functions, without extrapolating. Whatever the cluster leaves out, such as most of a molecule's binding by dispersion, stays the hybrid's. As a test of the cut, the change from r²SCAN+rVV10 to HSE06-D3(BJ) in the reaction energy differs by 0.01 eV between cluster and slab, or 7% of that value.", "zero_point_terms": "They are harmonic, from the vibrations of 6 atoms at and around the reacting bonds, with all the others held.", "warnings": "The optimiser's points go through the program's interface for dynamics, which can warn of a trajectory's energy whenever the search jumps to an unrelated structure. A real change of electronic state at a given structure shows against its single point, and is then listed as a doubt."}, "known_errors": ["For five abstractions of H from silanes and germane by H or Br atoms in the gas, whose measured activation energies are 0.03 to 0.22 eV, r²SCAN+rVV10 and HSE06-D3(BJ) gave no barrier, and CCSD(T) on r²SCAN+rVV10's paths was 67% too low, so all missed our mark.", "In a random 44 steps with a whole barrier, a harder search from another seed moved that by a mean 0.04 eV (3%), and lowered no highest saddle by over 0.05 eV, but in two it found only a barrier 0.3 or 0.5 eV (5 or 48%) higher. Of eight with a partial or stray path, it lowered one by 1.05 eV (75% of those barriers' mean). Of 11 with no barrier, it gave a saddle in one. ", "Energies are electronic ones, extrapolated to no smearing, with no zero-point, thermal or entropy terms and no spin–orbit coupling. They hold for this slab and coverage, and the slab's size wasn't varied for this case."], "doubts": ["Semilocal DFT spreads an unpaired electron too widely, which usually lowers a radical's barriers, and can remove them.", "Spin–orbit coupling is left out. It lowers a free halogen atom more than a bound one, so energies from the gas are too low, slightly for Cl and most for I.", "Some of these results are doubtful; see the notes after them."], "reacting_bonds": {"mechanism_searched": "The radical takes H from C, and leaves with it.", "site_and_mechanism": "directly", "bonds_to_form": ["Cl121–H109"], "bonds_to_break": ["C85–H109"]}, "outcome": "No saddle was found. The atoms were dragged into the product's bonding, and fell out of it when they were let go. So as far as it was followed, the step needs only the rise to the products apart. The rest of the way to the gas wasn't calculated.", "values": [{"quantity": "rise with no saddle", "definition": "The energy of the products apart less that of the path's start. r²SCAN+rVV10 found no saddle on the way. The other methods didn't test for one.", "eV": {"r²SCAN+rVV10": 0.95, "CCSD(T) on a cluster": null, "HSE06-D3(BJ)": 0.69, "rev-vdW-DF2": 1.15, "RPBE": 0.81, "ωB97M-V on a cluster": null}, "agreement": "The slab's 3 methods with dispersion span 0.46 eV, or 48% of r²SCAN+rVV10's value.", "zero_point_term_to_add_eV": {"r²SCAN+rVV10": -0.11}}, {"quantity": "adsorption energy", "definition": "The energy of the path's start less that of the reactants apart. It's negative where the gas binds, before it reacts. Only places near the reacting sites were searched.", "eV": {"r²SCAN+rVV10": -1.16, "CCSD(T) on a cluster": null, "HSE06-D3(BJ)": -0.79, "rev-vdW-DF2": -1.34, "RPBE": -1.05, "ωB97M-V on a cluster": null}, "agreement": "The slab's 3 methods with dispersion agree on the sign, and span 0.55 eV, or 47% of r²SCAN+rVV10's value. RPBE, without dispersion, has the same sign as r²SCAN+rVV10.", "zero_point_term_to_add_eV": {"r²SCAN+rVV10": 0.0}}, {"quantity": "reaction energy", "definition": "The energy of the products apart less that of the reactants apart. It's negative where the step releases energy. The surface after was relaxed from this path's end, and may not be in its lowest form.", "eV": {"r²SCAN+rVV10": -0.21, "CCSD(T) on a cluster": 0.02, "HSE06-D3(BJ)": -0.1, "rev-vdW-DF2": -0.19, "RPBE": -0.24, "ωB97M-V on a cluster": -0.03}, "agreement": "The slab's 3 methods with dispersion agree on the sign, and span 0.11 eV, or 52% of r²SCAN+rVV10's value. RPBE, without dispersion, has the same sign as r²SCAN+rVV10.", "zero_point_term_to_add_eV": {"r²SCAN+rVV10": -0.11}}], "notes": ["A separate search over sites and conformers found no product of this equation alone that lies more than 0.05 eV below this path's.", "CCSD(T) on a cluster gave no energy for the path's start. A closed shell or a doublet on the cluster can't stand for the slab's spin.", "HSE06-D3(BJ)'s values, and those on a cluster that build on them, are less sure, since the program warned of the path's start (gap may close).", "ωB97M-V on a cluster gave no energy for the path's start. A closed shell or a doublet on the cluster can't stand for the slab's spin."], "states": {"about": "All of these are r²SCAN+rVV10's, unless a key names another method. An atom's number is its place in the cell, and a bonded neighbour is any atom within about 1.3 times the sum of the covalent radii, which at a saddle can be a mere contact. Energies count from the surface before the step, with any arriving gas far away. Stiff vibrations are the harmonic ones above 1300 cm⁻¹, of the atoms around the reacting bonds alone. Atoms' moments are Hirshfeld's. A slab's gap and edges are those of the whole thin slab at its k-points, surface states and underside included, so they aren't the material's own. Where a molecule has no bound empty level, its LUMO is a state of its box. The dipole is the whole cell's, and is positive where its positive end is on top.", "in_order": [{"state": "the surface before the step", "is": "a minimum", "lengths_Å": {"C85–H109": 1.1}, "stiff_vibrations_per_cm": [2988], "bonded_neighbours_Å": {"C85": "H109 1.10, Si82 1.87, Si73 1.87, Si83 1.87", "H109": "C85 1.10"}, "bader_charges_e": {"C85": -2.19, "H109": 0.0}, "gap_eV": {"r²SCAN+rVV10": 2.93, "HSE06-D3(BJ)": 3.51}, "band_edges_from_the_vacuum_eV": {"r²SCAN+rVV10": {"highest_filled": -4.08, "lowest_empty": -1.15}, "HSE06-D3(BJ)": {"highest_filled": -4.45, "lowest_empty": -0.94}}, "dipole_e_Å": 1.14}, {"state": "the arriving gas", "is": "an atom of Cl", "bonded_neighbours_Å": {"Cl121": "none"}, "bader_charges_e": {"Cl121": 0.0}, "moments_muB": {"molecule": 1.0, "Cl121": 1.0}}, {"state": "the path's start", "is": "a minimum", "energy_eV": -1.16, "lengths_Å": {"Cl121–H109": 2.36, "C85–H109": 1.11}, "stiff_vibrations_per_cm": [2890], "bonded_neighbours_Å": {"C85": "H109 1.11, Si83 1.86, Si82 1.86, Si73 1.87", "H109": "C85 1.11", "Cl121": "none"}, "bader_charges_e": {"C85": -2.26, "H109": 0.12, "Cl121": -0.62}, "moments_muB": {"cell": -1.0, "Cl121": -0.28}, "gap_eV": {"r²SCAN+rVV10": 0.04, "HSE06-D3(BJ)": 0.13}, "dipole_e_Å": -0.07}, {"state": "the path's end", "is": "no minimum, but the point to which the atoms were dragged", "energy_eV": -0.42, "lengths_Å": {"Cl121–H109": 1.29, "C85–H109": 2.87}}, {"state": "the surface after the step", "is": "a minimum", "bonded_neighbours_Å": {"C85": "Si82 1.84, Si83 1.84, Si73 1.84"}, "bader_charges_e": {"C85": -2.32}, "moments_muB": {"cell": 1.0, "C85": 0.59}, "gap_eV": {"r²SCAN+rVV10": 1.19, "HSE06-D3(BJ)": 1.83}, "band_edges_from_the_vacuum_eV": {"r²SCAN+rVV10": {"highest_filled": -4.18, "lowest_empty": -2.99}, "HSE06-D3(BJ)": {"highest_filled": -4.54, "lowest_empty": -2.71}}, "dipole_e_Å": 1.09}, {"state": "the leaving gas", "is": "a molecule of HCl", "lengths_Å": {"Cl121–H109": 1.28}, "stiff_vibrations_per_cm": [2971], "bonded_neighbours_Å": {"H109": "Cl121 1.28", "Cl121": "H109 1.28"}, "bader_charges_e": {"H109": 0.29, "Cl121": -0.29}, "homo_lumo_gap_eV": {"r²SCAN+rVV10": 7.77, "HSE06-D3(BJ)": 8.29}}]}, "structures": {"about": "Positions in Å of the reacting groups and the atoms that hold them, with the vacuum along +z. The minima and saddles are r²SCAN+rVV10's. The slab is periodic in its plane, so two bonded atoms may be printed a cell apart.", "the path's start": "Si73 -0.89 4.61 15.06; Si82 -3.54 3.08 15.05; Si83 -3.54 6.15 15.05; C85 -2.67 4.61 15.63; H109 -2.65 4.61 16.74; Cl121 -1.17 4.59 18.58", "the surface after the step": "Si73 -0.87 4.61 15.05; Si82 -3.56 3.06 15.05; Si83 -3.56 6.16 15.05; C85 -2.66 4.61 15.49"}, "notes_on_the_results": {"doubts": ["It ends on a hexagonally stacked bilayer, which is one of this polytype's two sorts of terrace.", "In the path's start the gas has no covalent bond to the surface, but has taken 0.6 of an electron from it by Bader's charges, and the gap is only 0.04 eV. Semilocal DFT favours such a transfer, so that state is probably too low."]}, "run_times": ["search for the step's paths with the learned potential PET-MAD and D3(BJ) (121 atoms): 800 s on 16 vCPUs (Intel Xeon).", "starts for a second search with the learned potential PET-MAD and D3(BJ) (121 atoms): 121 s on 8 vCPUs (Intel Xeon).", "searches for saddles and their ends with a learned potential, and not DFT (121 atoms): 23 s on one shared H100.", "r²SCAN+rVV10 relaxation, with the learned potential PET-MAD choosing the steps, 6 runs (119 to 121 atoms): 22 to 590 s each on 16 vCPUs (AMD EPYC, Intel Xeon).", "r²SCAN+rVV10 single point, with a search for lower electronic states, 8 runs (119 to 121 atoms): 44 to 133 s each on 16 vCPUs (AMD EPYC, AMD EPYC 9755, Intel Xeon, Intel Xeon 6975P-C).", "r²SCAN+rVV10 relaxation of a molecule in the DFT code, with the learned potential PET-MAD choosing the steps, 2 runs (1 to 2 atoms): 47 to 75 s each on 8 vCPUs (AMD EPYC, Intel Xeon).", "r²SCAN+rVV10 single point of a molecule in the DFT code, with a search for lower electronic states, 2 runs (1 to 2 atoms): 17 to 127 s each on 8 vCPUs (AMD EPYC).", "r²SCAN+rVV10 search for saddles and their ends in the DFT code, with the learned potential PET-MAD choosing the steps (121 atoms): 4,124 s on 16 vCPUs (AMD EPYC).", "search for the lowest product with the learned potential PET-MAD and D3(BJ) (121 atoms): 94 s on 16 vCPUs (Intel Xeon).", "first guesses at the step's saddles with the learned potential PET-MAD and D3(BJ) (121 atoms): 137 s on 16 vCPUs (Intel Xeon).", "relaxations with a learned potential, and not DFT (119 atoms): 7 s on one shared H100.", "checks of the proposed structures with the learned potential PET-MAD and D3(BJ) (121 atoms): 23 s on 8 vCPUs (AMD EPYC).", "rev-vdW-DF2 single point of a molecule in the DFT code, with a search for lower electronic states, 2 runs (1 to 2 atoms): 28 to 102 s each on 8 vCPUs (AMD EPYC, Intel Xeon).", "RPBE single point of a molecule in the DFT code, with a search for lower electronic states, 2 runs (1 to 2 atoms): 20 to 35 s each on 8 vCPUs (AMD EPYC, Intel Xeon).", "HSE06-D3(BJ) single point of a molecule in the DFT code, with a search for lower electronic states, 2 runs (1 to 2 atoms): 26 to 33 s each on 8 vCPUs (AMD EPYC, Intel Xeon).", "rev-vdW-DF2 single point, with a search for lower electronic states (120 atoms): 50 s on 16 vCPUs (Intel Xeon).", "RPBE single point, with a search for lower electronic states (120 atoms): 18 s on 16 vCPUs (AMD EPYC).", "HSE06-D3(BJ) single point, with a search for lower electronic states (120 atoms): 15 s on one H100.", "rev-vdW-DF2 single points on 2 structures in the DFT code, with a search for lower electronic states (121 atoms): 87 s on 16 vCPUs (AMD EPYC).", "RPBE single points on 2 structures in the DFT code, with a search for lower electronic states (121 atoms): 82 s on 16 vCPUs (AMD EPYC).", "HSE06-D3(BJ) single points on 2 structures in the DFT code, with a search for lower electronic states (121 atoms): 39 s on one H100.", "r²SCAN+rVV10 force constants by finite differences in the DFT code, 3 runs (119 to 121 atoms): 111 to 619 s each on 16 vCPUs (AMD EPYC, AMD EPYC 9755).", "r²SCAN+rVV10 force constants by finite differences in the DFT code, 2 runs (1 to 2 atoms): 80 to 88 s each on 8 vCPUs (AMD EPYC, Intel Xeon).", "single points of a molecule or a capped cluster in HSE06-D3(BJ), ωB97M-V, r²SCAN+rVV10, in a triple-zeta basis, in the DFT code, 4 runs (1 to 14 atoms): 3 to 28 s each on 8 vCPUs (AMD EPYC, AMD EPYC 9755, Intel Xeon).", "CCSD(T) of a molecule or a capped cluster in a triple-zeta basis, with MP2 in a quadruple-zeta one, in the DFT code, 4 runs (1 to 14 atoms): 3 to 383 s each on 8 vCPUs (AMD EPYC, AMD EPYC 9755, Intel Xeon)."]}